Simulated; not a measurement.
{"formula": "LiBa4Ta3O12", "space_group": "P6_3mc", "property": "the electronic and static permittivities, Born charges and optical vibrations at Γ", "method": {"name": "the dielectric response, starting from the crystal as relaxed in LDA", "program": "our DFT code", "run_in": "LDA", "as_run": ["Our DFT code calculated the response to a field and the vibrations at Γ by perturbation theory in LDA, for the relaxed crystal. The k-mesh may be coarse for the vibrations. It wasn't refined further, since a small error in their forces would change the static permittivity by under 4%."], "by_quantity": ["birefringence: LDA, of the electrons alone, at long wavelengths; in size", "refractive index: LDA, of the electrons alone, at long wavelengths"], "in_general": "Perturbation theory gives the electronic permittivity and, except in most magnets, the Born charges. Where it can't take the ground state's functional, another stands in. Harmonic vibrations give the ions' part. Against measurements, r²SCAN's electronic permittivity was typically 5% off (HSE06's 2%), at worst 31% high or 66% low, and the top frequency 3%. Across 120 crystals, r²SCAN's static permittivity was typically 4% off below 20, and 21% above. Our DFT code gives the electrons' response and force constants. A repeat uses VASP. Our own scripts take slopes where runs give only forces or Berry phases, impose symmetry and sum rules, find the modes, and apply Gonze and Lee's formulas."}, "notes": ["Our DFT code calculated the response to a field and the vibrations at Γ by perturbation theory in LDA, for the relaxed crystal. The k-mesh may be coarse for the vibrations. It wasn't refined further, since a small error in their forces would change the static permittivity by under 4%."], "structure": {"cell": {"a": 5.706, "c": 18.83}, "sites": [["Li", "2a", 0, 0, 0.0232], ["Ba", "2a", 0, 0, 0.1853], ["Ba", "2b", "1/3", "2/3", 0.0437], ["Ba", "2b", "1/3", "2/3", 0.4425], ["Ba", "2b", "1/3", "2/3", 0.8207], ["Ta", "2a", 0, 0, 0.3801], ["Ta", "2b", "1/3", "2/3", 0.25], ["Ta", "2b", "1/3", "2/3", 0.6229], ["O", "6c", 0.1684, 0.8316, 0.3109], ["O", "6c", 0.1716, 0.8284, 0.5703], ["O", "6c", 0.1613, 0.8387, 0.9327], ["O", "6c", 0.4998, 0.5002, 0.1925]], "relaxed_in": "LDA", "starting_structure": "a measured one from the Crystallography Open Database"}, "values": {"electronic_permittivity": 4.81, "static_permittivity": 35.7, "refractive_index": 2.193, "birefringence": 0.063, "lowest_optical_vibration_at_Γ_in_cm⁻¹": 36, "highest_vibration_at_Γ_without_the_longitudinal_shift_in_cm⁻¹": 861, "highest_vibration_at_Γ_with_the_longitudinal_shift_in_cm⁻¹": 861}, "notes_on_the_results": {"notes": ["Electronic permittivity ε∞, with the ions held: 4.90 in the plane of a and b and 4.63 along c, with a mean of 4.81. Well below the gap and above the vibrations, the mean gives a refractive index of 2.193, and the birefringence is 0.063, with the lower index for a field along c.", "Born charges in e, as means over directions, with their range over an element's sites: Li +1.26, Ba +2.73 to +3.11, Ta +6.27 to +7.31, O −2.94 to −2.46.", "Static permittivity, with the ions free and the cell held: 41.0 in the plane of a and b and 25.2 along c, with a mean of 35.7. Of the 30.9 that the ions add to the mean, 10.2 comes from the vibration at 189 cm⁻¹ (kinetic energy 73% O and 25% Ta), 5.92 from that at 132 cm⁻¹ (65% Ba, 19% O and 15% Ta) and 4.02 from that at 85 cm⁻¹ (75% Ba and 14% O). The polar vibrations' mean frequency, weighted by what each adds and taken over inverse squares, is 140 cm⁻¹.", "Optical vibrations at Γ, without the longitudinal shift, run from 36 to 861 cm⁻¹, and number 117. The lowest one's kinetic energy is 49% Ta, 34% Ba and 16% O, and the highest one's 99% O. With the field that a long polar wave brings, the polar vibrations reach 859 cm⁻¹ at most, so the highest frequency is still the 861 of one that isn't polar."]}, "run_times": {"this_calculation": ["Our DFT code, LDA DFPT Γ-point phonons, permittivity and Born charges with their ground state (40 atoms, 32 k-points, 32-point k-mesh for the density and further k-points of its own for the field's response): 3.2 min on 16 vCPUs (AMD EPYC)."]}}